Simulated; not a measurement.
{"formula": "W2O2Te3Se4Cl8", "space_group": "Cc", "property": "refractive index and optical absorption", "method": {"name": "r²SCAN+U+rVV10 by independent particles, moved to HSE06's gap, without excitons, local fields, phonons or spin–orbit coupling", "program": "dft", "known_error": "We have no test on magnets, and in our tests on 54 other crystals with direct gaps over 1.2 eV, it missed the refractive index measured below the gap by 3% on average."}, "notes": ["Spin–orbit coupling, which is left out, may change the gap and this spectrum.", "The onsets share the error of HSE06's gap. In our one test on a magnet of a 4d or 5d metal HSE06's gap was about 2 eV wider than the measured one, and in 44 magnetic insulators of 3d metals it missed by 0.7 eV on average.", "Coordinates of k are in the reciprocal axes of the conventional cell.", "The remaining notes are on the crystal's structure and ground state.", "The magnetic orders were compared without spin–orbit coupling, which is strong on W, and can change which is lowest.", "r²SCAN+U+rVV10 can choose the wrong magnetic order, or give one to a crystal that really has none.", "A U can give moments to a compound with one d electron that really has none, as it does the metal SrVO₃, and VO₂, whose ions really pair."], "caution": "Some of these results are doubtful; see the notes after them.", "structure": {"cell": {"a": 12.016, "b": 10.734, "c": 15.437, "beta": 100.83}, "sites": [["W", "4a", 0, 0.0139, 0], ["W", "4a", 0.01, 0.0161, 0.7512], ["O", "4a", 0.0048, 0.0017, 0.1136], ["O", "4a", 0.0062, 0.026, 0.8638], ["Te", "4a", 0.0067, 0.4106, 0.86], ["Te", "4a", 0.061, 0.3582, 0.1643], ["Te", "4a", 0.4472, 0.1402, 0.0549], ["Se", "4a", 0.1411, 0.4582, 0.5839], ["Se", "4a", 0.1447, 0.4343, 0.3232], ["Se", "4a", 0.3647, 0.0609, 0.8964], ["Se", "4a", 0.3678, 0.0416, 0.6369], ["Cl", "4a", 0.1114, 0.1682, 0.4913], ["Cl", "4a", 0.1249, 0.1912, 0.7408], ["Cl", "4a", 0.1632, 0.1475, 0.0171], ["Cl", "4a", 0.173, 0.1084, 0.2623], ["Cl", "4a", 0.3369, 0.3921, 0.9554], ["Cl", "4a", 0.348, 0.3547, 0.2006], ["Cl", "4a", 0.3844, 0.3075, 0.4746], ["Cl", "4a", 0.397, 0.3318, 0.7272]], "relaxed_in": "r²SCAN+U+rVV10 (U = 3 eV on W)", "starting_structure": "a measured one from the Crystallography Open Database"}, "values": {"refractive_index_at_long_wavelengths": 2.53, "electronic_permittivity": 6.42, "refractive_index_at_589_nm": 2.99, "refractive_index_at_589_nm_by_polarisation": {"at 23° from a": 2.86, "along b": 2.9, "at 12° from c": 3.19}, "birefringence_at_long_wavelengths": 0.072, "birefringence_at_589_nm": 0.33, "abbe_number": null, "onset_of_direct_absorption_at_1_per_μm_eV": 1.67, "onset_above_band_gap_eV": 0.34, "onset_of_direct_absorption_at_10_per_μm_eV": 2.36, "direct_absorption_at_589_nm_per_μm": 2.8, "efficiency_of_an_ideal_solar_cell_0.5_μm_thick_by_direct_absorption_percent": 22.8}, "ground_state": {"method": "r²SCAN+U+rVV10", "program": "dft", "energy_above_hull_meV_per_atom": 0, "magnetic_order": "ferromagnetic", "kind_of_order_is_decided_in_this_method": false}, "notes_on_the_results": {"notes": ["Every transition is moved up by 0.30 eV, which makes the least direct gap 1.34 eV, as in HSE06. That is also its band gap.", "The transition across r²SCAN+U+rVV10's least direct gap, at the zone-boundary point k = (1, 0, 0), is weak: its Kane energy 2|p|²/m is 0.02 eV, as a mean over polarisations. That is summed over the 2 transitions within about 0.03 eV of the lowest. The first transition at that point whose mean Kane energy is 1 eV or more lies 1.05 eV higher.", "Direct absorption that is under 1 per μm, but can still matter in a thick piece, begins at the least direct gap of 1.34 eV.", "The polarisations' onsets lie close together: their spread, from where one reaches 1 per μm to where all do, is 0.06 eV.", "Up to 8 eV, the mean ε₂, smoothed by 0.1 eV, has a peak of 7.2 at 3.9 eV.", "Light of 589 nm lies above the direct gap, so the index there is the real part of a complex one, which we haven't tested and which can change fast with the wavelength. The mean index rises by 0.1640 from 656 to 486 nm, for an Abbe number of 12.2, which doesn't count, since the crystal absorbs at or near those wavelengths.", "Sunlight (AM1.5G) offers 35.1 mA/cm² above the band gap of 1.34 eV, of which a film 500 nm thick on a mirror, with no reflection at its front, absorbs 24.0. With only the radiative loss of a perfect absorber with that gap, a film's efficiency would be 22.8%.", "In a magnet one shift for all transitions is crude, and those within an ion's own shell, which colour many such crystals, are missing. Local fields would lower the index and the absorption most for light polarised perpendicular to its chains. If p, d or f levels of W and Te form a band edge, spin–orbit coupling mixes them, which can brighten a weak or forbidden transition, though not one that parity forbids.", "The remaining notes are on the crystal's structure and ground state.", "The magnetic order is undecided, since the lowest states are too close to rank with confidence.", "The gap depends on the order: in r²SCAN+U+rVV10 and on the same k-points, another state, with opposed spins and no net moment, has a gap that is 0.07 eV wider.", "The ground state's band edges weren't searched for again with spin–orbit coupling, so its gap with that may be too wide.", "The gap in r²SCAN+U+rVV10 may be too narrow, but a U on Mo or W can also open a gap in a crystal that is really a metal."]}, "run_times": {"this_property": ["HSE06 single point with band energies, 2 runs (38 atoms, 9 k-points, bands at 6 k-points, spin-polarised): 3.3 to 4.4 min each on 32 vCPUs.", "PBEsol+U single point, 2 runs (38 atoms, 4 k-points, spin-polarised): 19 s each on 4 vCPUs.", "PBEsol+U search for the lowest filling of the orbitals (38 atoms, 4 k-points, spin-polarised, light settings): 2.5 min on 4 vCPUs (AMD EPYC).", "r²SCAN+U+rVV10 single point with independent-particle optics (38 atoms, 48 k-points, 406 bands, k·p interpolation between the k-points, spin-polarised): 5.6 min on 16 vCPUs (AMD EPYC).", "r²SCAN+U+rVV10 single point with independent-particle optics (38 atoms, 48 k-points, 1 k-point for the optics, 77 empty bands, spin-polarised): 4.9 min on 16 vCPUs (AMD EPYC).", "Together these used 7.1 vCPU-hours."]}}